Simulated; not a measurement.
{"formula": "Ga3AlSb4", "space_group": "P-43m", "property": "surface energy and band edges", "of": {"face": "(1 1 0)", "terminations": ["Ga2Sb2, with GaAlSb2 at 2.16 Å beneath it as cut", "GaAlSb2, with Ga2Sb2 at 2.16 Å beneath it as cut"]}, "method": {"name": "r²SCAN+rVV10 on a slab, with HSE06 for the band edges that are marked so", "program": "dft", "known_error": "In our tests on ten faces, ionisation energies were on average 0.4 eV off in HSE06 and 0.8 in r²SCAN, and up to 1.1 and 1.7 too low (MgO), and seven faces' affinities 0.3 and 0.4 eV off on average, and up to 0.9 and 1.2; the surface energy is untested."}, "notes": ["The cut breaks 5.7 Ga–Sb (2.65 Å) and 1.9 Al–Sb (2.66 Å) bonds per nm², for the two new faces together.", "The slab's two sides differ, so its energy and stress are their means, and any pair of numbers is in the order of the terminations.", "The slab is bare and stoichiometric. A learned potential (PET-OMat) chose its cut and starting positions, from which r²SCAN+rVV10 relaxed it, with its middle held. A reconstruction may have been missed.", "The remaining notes are on the crystal's structure and ground state.", "Without spin–orbit coupling, a narrow gap in r²SCAN+rVV10 of a compound of Sb, Te, Hg or Tl can be too wide as well as too narrow.", "With spin–orbit coupling a gap in r²SCAN+rVV10 is usually too narrow, so it needn't be nearer the real one than the gap without."], "values": {"mean_surface_energy_J_per_m2": 0.71, "ionisation_energy_eV": [4.78, 4.76], "electron_affinity_eV": [4.05, 4.04], "ionisation_energy_hse06_eV": [4.91, 4.9], "electron_affinity_hse06_eV": [3.85, 3.83], "mean_tensile_surface_stress_averaged_over_directions_N_per_m": 0.5, "outer_atoms_move_out_from_slab_middle_A": [{"Sb": 0.27, "Ga": -0.51}, {"Al": -0.49, "Ga": -0.49, "Sb": 0.27}]}, "structure": {"cell": {"a": 6.119}, "sites": [["Ga", "3c", 0, 0.5, 0.5], ["Al", "1a", 0, 0, 0], ["Sb", "4e", 0.2507, 0.2507, 0.2507]], "relaxed_in": "r²SCAN+rVV10", "starting_structure": "an ordered model of a disordered alloy, made by putting other elements into a structure from the Materials Project or the Crystallography Open Database and relaxing it with the learned potential PET-OMat", "slab": {"atoms": 40, "thickness_A": 21.6, "surface_cell": {"a": 6.12, "b": 8.65, "gamma": 90.0}}}, "ground_state": {"method": "r²SCAN+rVV10", "program": "dft", "energy_above_hull_meV_per_atom": 2, "magnetic_order": "none"}, "notes_on_the_results": {"notes": ["The values leave out spin–orbit coupling, which takes the crystal's gap from 0.72 to 0.50 eV, and can move both band edges."]}, "run_times": {"this_property": ["The learned potential PET-OMat, first guess at the structure, which DFT may not use (8 atoms): 7 s on 4 vCPUs (Intel Xeon).", "The learned potential PET-OMat, screening and relaxations of candidate slabs, 3 runs (at most 128 atoms): from 81 s (1 face) to 2.8 min (9 faces) on 16 vCPUs, summing to 5.5 min.", "r²SCAN+rVV10 single point, 19 runs: from 14 s (32 atoms, 6 k-points, cell with vacuum) to 2.5 min (48 atoms, 36 k-points, cell with vacuum) on 16 vCPUs (AMD EPYC), summing to 17 min.", "r²SCAN+rVV10 single point, 6 runs: from 11 s (8 atoms, 150 k-points) to 90 s (8 atoms, 864 k-points) on 4 vCPUs, summing to 3.4 min.", "r²SCAN+rVV10 relaxation in a fixed cell, 10 runs (cell with vacuum): from 12 s (32 atoms, 16 k-points, 2 steps) to 3.0 min (96 atoms, 4 k-points, 8 steps) on 16 vCPUs (AMD EPYC), summing to 11 min.", "r²SCAN+rVV10 single point with band energies, 5 runs (cell with vacuum): from 29 s (32 atoms, 25 k-points, bands at 11 k-points) to 3.5 min (96 atoms, 9 k-points, bands at 12 k-points) on 16 vCPUs (AMD EPYC), summing to 8.6 min.", "r²SCAN+rVV10 single point with band energies (8 atoms, 5×5×5 k-mesh, bands at 1 k-point): 6 s on 4 vCPUs (AMD EPYC).", "HSE06 single point with band energies (8 atoms, 5×5×5 k-mesh, bands at 2 k-points): 36 s on 16 vCPUs (AMD EPYC).", "HSE06 single point, 4 runs (cell with vacuum): from 3.4 min (24 atoms, 9 k-points) to 24 min (32 atoms, 6 k-points) on 16 vCPUs (AMD EPYC), summing to 55 min.", "HSE06 single point (64 atoms, 4 k-points, cell with vacuum): 2.3 h on 32 vCPUs (Intel Xeon).", "Together these used 101 vCPU-hours.", "These runs were for 5 cuts of its faces together."]}}